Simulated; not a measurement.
{"formula": "TlMn3S6", "space_group": "P-3m1", "property": "plasma frequency and Fermi velocity", "method": {"name": "r²SCAN+rVV10", "program": "The DFT code and BoltzTraP2 26.3.1", "known_error": "In our tests on 28 metals, its plasma frequencies missed the measured ones by 13% in the median and were mostly too high, most of all in the magnets Fe and FeSn, at 1.7 and 2.6 times the measured."}, "notes": ["BoltzTraP2 interpolated the bands from 347 irreducible k-points. The sums over the Fermi surface are at 300 K, without spin–orbit coupling. The plasma frequency is Drude's, unscreened. All electrons are taken to have one mean free path λ, which isn't calculated. Correlations that make electrons heavier are left out.", "These are the figures of the magnetic order that is given, and can change much with that order.", "The remaining notes are on the crystal's structure and ground state.", "Without a U, r²SCAN+rVV10 can turn an insulating sulfide or selenide with moments into a metal, as r²SCAN did GaV₄S₈ in our tests, though most such metals had no gap in HSE06 either.", "r²SCAN+rVV10 can give a metal moments that are too large, or that the real one lacks, and can choose the wrong order."], "caution": "The crystal's structure or ground state is in some doubt; see the notes after the results.", "values": {"plasma_frequency_eV": 2.43, "rms_fermi_velocity_1e5_m_per_s": 3.88, "resistivity_times_mean_free_path_1e-16_ohm_m2": 35.3, "lowest_plasma_frequency_eV": 1.28, "highest_plasma_frequency_eV": 2.83, "resistivity_times_mean_free_path_along_best_axis_1e-16_ohm_m2": 27.0, "resistivity_times_mean_free_path_along_worst_axis_1e-16_ohm_m2": 91.5, "spin_polarisation_of_current_percent": 27}, "structure": {"cell": {"a": 3.398, "c": 19.024}, "sites": [["Tl", "1a", 0, 0, 0], ["Mn", "1b", 0, 0, 0.5], ["Mn", "2c", 0, 0, 0.2115], ["S", "2d", "1/3", "2/3", 0.1405], ["S", "2d", "1/3", "2/3", 0.432], ["S", "2d", "1/3", "2/3", 0.7206]], "relaxed_in": "r²SCAN+rVV10", "starting_structure": "a calculated one, made by putting other elements into a structure from the Materials Project or the Crystallography Open Database and relaxing it with the learned potential PET-OMat"}, "ground_state": {"method": "r²SCAN+rVV10", "program": "dft", "energy_above_hull_meV_per_atom": 21, "magnetic_order": "ferromagnetic", "kind_of_order_is_decided_in_this_method": false}, "notes_on_the_results": {"notes": ["The plasma frequency is 2.83 eV in the ab plane and 1.28 along c, with a root mean square of 2.43.", "The resistivity times λ is 27.0 × 10⁻¹⁶ Ω m² in the ab plane and 91.5 along c, with a harmonic mean of 35.3.", "The mean plasma frequency is 1.93 eV for the majority spin and 1.47 eV for the minority spin, which add in squares. In these sums the two spins have 0.25 and 0.04 states per eV and atom, with root-mean-square velocities of 3.33 and 6.24 × 10⁵ m/s. With one relaxation time, the current's spin polarisation is 27%, in favour of the majority spin.", "The remaining notes are on the crystal's structure and ground state.", "The crystal's relaxation moved far from the starting structure.", "The magnetic order is undecided, since the lowest states are too close to rank with confidence."]}, "run_times": {"this_property": ["r²SCAN+rVV10 single point with band energies, 5 runs (10 atoms, 1,024 k-points, spin-polarised): from 31 s (bands at 48 k-points) to 45 s (bands at 320 k-points) on 16 vCPUs (Intel Xeon), summing to 3.2 min.", "BoltzTraP2, band interpolation and Boltzmann transport, 3 runs (10 atoms, 12 bands): from 5 s (48 irreducible k-points) to 5 s (347 irreducible k-points) on 4 vCPUs (AMD EPYC), summing to 15 s.", "Together these used 53 vCPU-minutes."]}}